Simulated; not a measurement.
{"property": "the formation energy and dipole of a step, from a vicinal face", "crystal": "RuAl, in the B2 structure", "terrace": "Al-ended (100)", "step": "the step along [011]", "vicinal_face": "(3 -1 1)", "PBEsol_sizes_ang": {"terraces' width": 6.32, "step's period": 4.21, "step's height": 2.98}, "series": ["The step along [011] on Al-ended RuAl(100), by the terraces' width", "The step along [011] between Al-ended (100) terraces, on the (3 -1 1) faces of B2 crystals, by the crystal"], "method": "Plane-wave PAW DFT in VASP 6.6.1, in r²SCAN+rVV10, PBEsol, RPBE and LDA, with the datasets Al and Ru (made for PBE), a cutoff of 400 eV and 0.3 eV of first-order Methfessel–Paxton smearing, from which the energies are extrapolated to none. In rVV10, b is 11.95. PBEsol relaxed the atoms, keeping their symmetry, until no force passed 0.010 eV/Å, with rough real-space projectors and 27 k-points in the whole zone. Each method's energy is a single point on that structure, stretched to the method's own bulk lattice, on 128 k-points in PBEsol and as dense a mesh in the others. Each slab's energy includes a small correction for the truncation of its Ewald sum. The runs have no spin. There is no spin–orbit, zero-point or thermal term. No reconstruction was tried, though some real faces and edges have one.", "definitions": "A vicinal face is a regular staircase of terraces and steps, each one layer high. The step's energy is the face's energy less that of its terraces, for each period or length of step, so it includes the steps' interaction at this spacing. The terraces' part is read from a straight line through the energies of relaxed flat slabs of 3 to 9 layers, whose single points have 1444 k-points, at as many Ru atoms for the area projected on the terrace. That fit, and the mean that gives the terrace's work function, weight the thicker slabs more. The edge can end at different rows of atoms, and 3 such endings are given, from the lowest in PBEsol up. Each is the one that lacks fewest neighbours for its composition, of those in which each of the layer's planes ends in a whole row. Compositions that are off by 1.5 atoms or more in each period weren't tried, nor edges with a singly bonded atom. No edge with partly filled rows or swapped atoms was tried. An edge with more or less Al has an energy that depends on the chemical potentials. It's given midway between the limits that the pure elements set at 0 K, and at each limit, though other compounds may narrow that range. This terrace's planes have each element in turn, and a layer is one of each. Its surface energy is given at the midway potentials too, where its other ending may be the lower. The dipole is the fall in the work function from the flat terrace's, times the face's area for each period of step and the vacuum's permittivity, and is positive with its positive end outward. Each slab was cut from the bulk crystal with a centre of inversion, so that its two faces are alike, and no atom is held. Lengths are in Å, and atoms are listed from the outermost in. Neighbours are those within 3.09 Å as cut. An atom's move and the mean change in its distances to them are from the slab as cut. Its d centre is the mean energy of its filled d states, relative to the Fermi level.", "known_errors": "This method missed our check against 13 measured step energies, some of which are free energies at high temperature. r²SCAN+rVV10's median error was 17% (PBEsol 11%, LDA 14%, RPBE 41%), within our mark of 20%, but only 61% of clearly different pairs came in the right order, where we asked for 80%. Its eight values on Cu, Ag, Pt and Pb were all within 20%, and two on TiN(100) within 31%. On Nb(110) it was five times the measured value, whose surface probably held oxygen. Its dipoles were 28% under the measured one on Cu(111), and 76% under on Pt(111). In PBEsol tests, steps' energies on Cu(111), Cu(100), Ru(0001), Mo(110) and Ir(111) stayed within ±1.5% in slabs 16 to 24 Å thick. Al's were up to 17% higher at 18 Å than at 24 Å with a denser k-mesh and wider smearing, and their dipoles were up to 3.5 times as large, or of the other sign. From 24 to 36 Å, four of Al's then stayed within ±3%, though their dipoles still moved by 10 to 28%. One on Ir(110) varied by ±9% from 18 to 30 Å, one on Pb(100) by ±10% from 18 to 24 Å, and one on Pb(111) by ±13% from 18 to 36 Å. On wide terraces of Cu and Ag, a k-mesh 1.7 times as dense each way moved them by 1 to 3%. Relaxing in each method moved those on Cu, Ru, Mo and TiN(100) by at most 0.5%. None of 13 steps found a lower structure when shaken in a cell twice as long.", "endings": [{"ending": "the first, in which the atom with fewest neighbours is Al, with 6, and each period has no excess of either element", "step_energy_meV_per_period": {"r²SCAN+rVV10": 1511, "PBEsol": 1358, "RPBE": 1196, "LDA": 1357}, "step_energy_meV_per_ang": {"r²SCAN+rVV10": 358.5, "PBEsol": 322.6, "RPBE": 280.1, "LDA": 324.1}, "agreement": "The methods agree on its sign, and their range is 23% of their mean.", "changes_in_PBEsol's_energy_per_period_in_numerical_checks": {"a slab about 13 Å thick in place of 18": "-20 meV (1%)", "a k-mesh about 1.25 times as coarse each way": "-1 meV (0%)", "the two flat slabs of the nearest thicknesses in place of the line through all": "+4 meV (0%)"}, "trial_with_spin": "In r²SCAN+rVV10, on the relaxation's k-mesh and begun with 1 μB on each transition-metal atom, the thinner slab kept no moment over 0.05 μB.", "vicinal_face's_surface_energy_J_per_m2": {"r²SCAN+rVV10": 2.205, "PBEsol": 1.984, "RPBE": 1.667, "LDA": 2.01}, "vicinal_face's_work_function_eV": {"r²SCAN+rVV10": 4.19, "PBEsol": 4.1, "RPBE": 3.99, "LDA": 4.21}, "step_dipole_debye_per_period": {"r²SCAN+rVV10": -0.743, "PBEsol": -0.679, "RPBE": -0.697, "LDA": -0.675}, "change_in_PBEsol's_dipole_on_the_thinner_slab": "+0.020 debye (3%)", "in_PBEsol": {"missing_neighbours_per_period_beyond_the_terraces'": 6.0, "fall_in_the_step's_energy_by_relaxation_meV_per_period": -186, "slab": {"face": "(3 -1 1)", "atoms": {"Al": 20, "Ru": 17}, "thickness_in_the_terrace's_layers": 5.7, "cell_ang": [[4.211, 0.0, 0.0], [2.105, 6.983, 0.0], [0.0, 0.0, 29.1]], "upper_face's_atoms_that_lack_neighbours": ["Al at 2.11 0.93 22.87; 6 neighbours; moved by +0.00 +0.29 -0.21; bonds -2.2%", "Al at 2.11 5.79 22.03; 9 neighbours; moved by +0.00 +0.08 -0.15; bonds -1.4%", "Ru at 4.21 1.27 21.72; 10 neighbours; moved by +0.00 +0.00 -0.01; bonds -1.5%; d centre -2.08 eV", "Al at 4.21 3.77 21.28; 10 neighbours; moved by +0.00 -0.04 +0.00; bonds -0.2%", "Ru at 4.21 6.29 20.89; 13 neighbours; moved by +0.00 -0.06 +0.06; bonds -0.2%; d centre -2.25 eV", "Al at 2.11 1.90 20.34; 13 neighbours; moved by +0.00 -0.01 -0.05; bonds -0.9%", "Ru at 2.11 4.43 19.95; 13 neighbours; moved by +0.00 -0.02 +0.02; bonds -0.3%; d centre -2.17 eV"]}}}, {"ending": "the second, in which the atom with fewest neighbours is Al, with 4, and each period has 1 more Al atom than the crystal and its terraces would have", "step_energy_meV_per_period": {"r²SCAN+rVV10": 2089, "PBEsol": 1908, "RPBE": 1764, "LDA": 1887}, "step_energy_meV_per_ang": {"r²SCAN+rVV10": 495.5, "PBEsol": 453.0, "RPBE": 413.0, "LDA": 450.6}, "agreement": "The methods agree on its sign, and their range is 17% of their mean.", "step_energy_at_the_Ru-rich_limit_meV_per_period": {"r²SCAN+rVV10": 2789, "PBEsol": 2522, "RPBE": 2394, "LDA": 2515}, "step_energy_at_the_Al-rich_limit_meV_per_period": {"r²SCAN+rVV10": 1388, "PBEsol": 1293, "RPBE": 1135, "LDA": 1259}, "changes_in_PBEsol's_energy_per_period_in_numerical_checks": {"a slab about 13 Å thick in place of 18": "+44 meV (2%)", "a k-mesh about 1.25 times as coarse each way": "-4 meV (0%)", "the two flat slabs of the nearest thicknesses in place of the line through all": "+11 meV (1%)"}, "trial_with_spin": "In r²SCAN+rVV10, on the relaxation's k-mesh and begun with 1 μB on each transition-metal atom, the thinner slab kept no moment over 0.05 μB.", "vicinal_face's_surface_energy_J_per_m2": {"r²SCAN+rVV10": 2.519, "PBEsol": 2.283, "RPBE": 1.968, "LDA": 2.302}, "vicinal_face's_work_function_eV": {"r²SCAN+rVV10": 4.03, "PBEsol": 3.95, "RPBE": 3.87, "LDA": 4.06}, "step_dipole_debye_per_period": {"r²SCAN+rVV10": -0.622, "PBEsol": -0.568, "RPBE": -0.605, "LDA": -0.558}, "change_in_PBEsol's_dipole_on_the_thinner_slab": "+0.004 debye (1%)", "in_PBEsol": {"missing_neighbours_per_period_beyond_the_terraces'": 12.0, "fall_in_the_step's_energy_by_relaxation_meV_per_period": -91, "slab": {"face": "(3 -1 1)", "atoms": {"Al": 21, "Ru": 16}, "thickness_in_the_terrace's_layers": 5.3, "cell_ang": [[4.211, 0.0, 0.0], [2.105, 6.983, 0.0], [0.0, 0.0, 30.0]], "upper_face's_atoms_that_lack_neighbours": ["Al at 1.05 1.68 23.72; 4 neighbours; moved by +0.00 +0.09 -0.26; bonds -5.0%", "Al at 5.26 6.84 22.90; 8 neighbours; moved by +0.00 +0.17 -0.18; bonds -2.7%", "Al at 3.16 4.76 22.05; 9 neighbours; moved by +0.00 +0.00 -0.13; bonds -1.2%", "Ru at 1.05 0.32 21.79; 11 neighbours; moved by +0.00 +0.01 +0.05; bonds -1.1%; d centre -2.63 eV", "Al at 1.05 2.86 21.20; 11 neighbours; moved by +0.00 +0.00 -0.08; bonds -1.8%", "Ru at 5.26 5.37 20.92; 13 neighbours; moved by +0.00 -0.02 +0.08; bonds -0.1%; d centre -2.35 eV", "Al at 3.16 0.97 20.36; 13 neighbours; moved by +0.00 +0.02 -0.03; bonds -0.5%", "Ru at 3.16 3.49 19.93; 13 neighbours; moved by +0.00 +0.00 +0.00; bonds -0.6%; d centre -2.24 eV"]}}}, {"ending": "the third, in which the atom with fewest neighbours is Al, with 7, and each period has 1 fewer Al atom than the crystal and its terraces would have", "step_energy_meV_per_period": {"r²SCAN+rVV10": 2452, "PBEsol": 2390, "RPBE": 1997, "LDA": 2487}, "step_energy_meV_per_ang": {"r²SCAN+rVV10": 581.6, "PBEsol": 567.7, "RPBE": 467.6, "LDA": 593.9}, "agreement": "The methods agree on its sign, and their range is 21% of their mean.", "step_energy_at_the_Ru-rich_limit_meV_per_period": {"r²SCAN+rVV10": 1751, "PBEsol": 1776, "RPBE": 1368, "LDA": 1859}, "step_energy_at_the_Al-rich_limit_meV_per_period": {"r²SCAN+rVV10": 3152, "PBEsol": 3005, "RPBE": 2627, "LDA": 3115}, "changes_in_PBEsol's_energy_per_period_in_numerical_checks": {"a slab about 13 Å thick in place of 18": "-12 meV (1%)", "a k-mesh about 1.25 times as coarse each way": "-2 meV (0%)", "the two flat slabs of the nearest thicknesses in place of the line through all": "-2 meV (0%)"}, "trial_with_spin": "In r²SCAN+rVV10, on the relaxation's k-mesh and begun with 1 μB on each transition-metal atom, the thinner slab kept up to 0.61 μB on an atom, and changed in energy by -7 meV for each period of step, with its terrace and all that lies beneath.", "vicinal_face's_surface_energy_J_per_m2": {"r²SCAN+rVV10": 2.716, "PBEsol": 2.546, "RPBE": 2.092, "LDA": 2.632}, "vicinal_face's_work_function_eV": {"r²SCAN+rVV10": 4.32, "PBEsol": 4.31, "RPBE": 4.14, "LDA": 4.48}, "step_dipole_debye_per_period": {"r²SCAN+rVV10": -0.849, "PBEsol": -0.845, "RPBE": -0.821, "LDA": -0.878}, "change_in_PBEsol's_dipole_on_the_thinner_slab": "-0.002 debye (0%)", "in_PBEsol": {"missing_neighbours_per_period_beyond_the_terraces'": 4.0, "fall_in_the_step's_energy_by_relaxation_meV_per_period": -356, "slab": {"face": "(3 -1 1)", "atoms": {"Al": 19, "Ru": 18}, "thickness_in_the_terrace's_layers": 6.0, "cell_ang": [[4.211, 0.0, 0.0], [2.105, 6.983, 0.0], [0.0, 0.0, 28.2]], "upper_face's_atoms_that_lack_neighbours": ["Al at 5.26 6.78 22.02; 7 neighbours; moved by +0.00 +0.12 -0.16; bonds -2.8%", "Ru at 3.16 2.26 21.62; 8 neighbours; moved by +0.00 +0.04 -0.11; bonds -2.1%; d centre -1.68 eV", "Al at 3.16 4.79 21.21; 10 neighbours; moved by +0.00 +0.03 -0.07; bonds -0.8%", "Ru at 1.05 0.37 20.90; 12 neighbours; moved by +0.00 +0.05 +0.07; bonds -0.3%; d centre -2.17 eV", "Al at 1.05 2.85 20.34; 12 neighbours; moved by +0.00 +0.00 -0.04; bonds -0.7%", "Ru at 5.26 5.37 19.97; 13 neighbours; moved by +0.00 -0.02 +0.03; bonds -0.2%; d centre -2.27 eV"]}}}], "terrace's_surface_energy_J_per_m2": {"r²SCAN+rVV10": 1.529, "PBEsol": 1.375, "RPBE": 1.143, "LDA": 1.396}, "terrace's_work_function_eV": {"r²SCAN+rVV10": 3.24, "PBEsol": 3.23, "RPBE": 3.12, "LDA": 3.34}, "crystal's_formation_energy_eV_per_formula_unit": {"r²SCAN+rVV10": -1.4, "PBEsol": -1.23, "RPBE": -1.26, "LDA": -1.26}, "bulk_lattices_ang": {"r²SCAN+rVV10": {"a": 2.981}, "PBEsol": {"a": 2.978}, "RPBE": {"a": 3.02}, "LDA": {"a": 2.961}}, "doubts": ["Some of these results are doubtful; see the notes after them."], "notes_on_the_results": {"doubts": ["Of the third ending: In r²SCAN+rVV10, spin lowers the thinner slab by 7 meV for each period of step, so that method's values, which are without spin, aren't of its lowest state. The other methods weren't tried with spin."]}, "run_times": ["r²SCAN+rVV10 fit of a bulk lattice, in VASP, 3 runs (1 to 2 atoms): 104 to 517 s each on 16 vCPUs (AMD EPYC).", "PBEsol fit of a bulk lattice, in VASP, 3 runs (1 to 2 atoms): 15 to 189 s each on 16 vCPUs (AMD EPYC).", "RPBE fit of a bulk lattice, in VASP, 3 runs (1 to 2 atoms): 18 to 158 s each on 16 vCPUs (AMD EPYC, Intel Xeon).", "LDA fit of a bulk lattice, in VASP, 3 runs (1 to 2 atoms): 18 to 156 s each on 16 vCPUs (AMD EPYC).", "PBEsol relaxation of a slab, in VASP, 3 runs (37 atoms): 222 to 353 s each on 32 vCPUs (AMD EPYC, Intel Xeon).", "r²SCAN+rVV10 single point of a slab, in VASP, 3 runs (37 atoms): 1,051 to 1,555 s each on 32 vCPUs (AMD EPYC, Intel Xeon).", "PBEsol relaxation of a slab, in VASP, 10 runs (7 to 27 atoms): 110 to 698 s each on 16 vCPUs (AMD EPYC, Intel Xeon).", "r²SCAN+rVV10 single point of a slab, in VASP, 16 runs (7 to 27 atoms): 186 to 2,572 s each on 16 vCPUs (AMD EPYC, Intel Xeon).", "PBEsol single point of a slab, in VASP, 6 runs (37 atoms): 288 to 693 s each on 32 vCPUs (AMD EPYC, Intel Xeon).", "PBEsol single point of a slab, in VASP, 10 runs (7 to 27 atoms): 81 to 1,022 s each on 16 vCPUs (AMD EPYC, Intel Xeon).", "RPBE single point of a slab, in VASP, 3 runs (37 atoms): 411 to 587 s each on 32 vCPUs (AMD EPYC).", "RPBE single point of a slab, in VASP, 7 runs (7 to 19 atoms): 91 to 692 s each on 16 vCPUs (AMD EPYC).", "LDA single point of a slab, in VASP, 3 runs (37 atoms): 425 to 508 s each on 32 vCPUs (AMD EPYC).", "LDA single point of a slab, in VASP, 7 runs (7 to 19 atoms): 93 to 705 s each on 16 vCPUs (AMD EPYC, Intel Xeon)."]}